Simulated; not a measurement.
{"step": "IrCl(CO)3* → Ir(CO)3* + Cl*", "covered_by": "H*, 8 in the cell, or 7.8 a nm²", "face": "IrAl(110)", "about": "Part of a network of reactions for the thermal atomic layer deposition of IrAl on itself. The slab was cut from the crystal at rev-vdW-DF2's lattice (a = 3.006 Å), and is 6.5 Å thick, with its lowest 50% of atoms held and Al and Ir outermost. In rev-vdW-DF2 it had the lowest surface energy, by only 1 to 3%, of 8 endings of 5 low-index faces that aren't polar, each in its smallest cell, at chemical potentials midway between those of the film's equilibria with its two neighbouring solids. In rev-vdW-DF2's tests of this slab with Cl, CO and an adatom, a finer k-mesh than the energies' moved an energy of adsorption by up to 0.04 eV (2.2%), a wider cell (where the site was the same) by 0.02 eV (1.0%), and more held layers by 0.08 eV (4.1%), where the percentages are of those energies' mean size.", "method": "Plane-wave PAW DFT in our DFT code. rev-vdW-DF2 made the structures and vibrations, from starts that learned potentials proposed, and r²SCAN+rVV10, optB88-vdW and RPBE are single points on those structures. optB88-vdW is close kin to rev-vdW-DF2, so their agreement shows little. RPBE has no dispersion, so it binds large fragments too weakly, to the slab and to each other. A star marks what is adsorbed. Energies are electronic, with no zero-point energy unless they say so. PET-MAD ran with D3 dispersion. The slab is Al32Ir32, with its lowest 32 atoms held, in a cell of 1.02 nm² by 25 Å, with a dipole correction. Its k-mesh is 2×2 shifted for structures and 3×3 for energies, which are extrapolated from a Gaussian smearing of 0.2 eV. Each energy had a search for lower electronic states. rev-vdW-DF2's also tested for a magnet, and the other methods have spin only where it found one. In a bond or a structure the slab's atoms are marked (s) and the layer's (l), and z is from the slab's highest atom under the layer alone. Atoms count as bonded within 1.22 times the sum of their covalent radii plus 0.1 Å, and hollows of different stacking aren't told apart. Wavenumbers are with the slab held still, so by the reduced mass the stretch of a bond to one of its atoms is too low, by up to about half where that atom is much the lighter. The layer is held still too, so the stretch of a heavy atom's bond to one of its light atoms can be several times too low. The layer's copies are spectators, and whatever the equation names is added to them. Every structure has that same count, which stay whole on the slab but are arranged anew, and its energy is taken against the layer alone, as its own search arranged it, which needn't be the lowest way. What is added can squeeze the spectators into the rest of a small cell, which can cost more than on a wide face at this coverage. Only a metal atom that is added, bare or in a complex, may bond to spectators, and not if one of its ligands is their like. Any other bond to one counts as another species, and so as another step. Whether such a layer would form, or last at a process's temperature, isn't tested here. Each reactant and product is at its lowest found, in a cell of its own with the whole layer. But IrCl(CO)3* was sought by landing the free molecule, so a lower form may lie behind a barrier. A path may pass through such a form, and the values still count from the given one.", "the_layer_alone_in_rev-vdW-DF2": {"copies_by_their_bonds": {"H to 1 Ir": 8}}, "search": "The learned potential PET-MAD began 18 scans and 40 guesses with the bonds half made, tried tops in 64 further arrangements of the spectators, and refined the lowest. DFT tried 3 of its lowest paths, and a lower one may exist. Moves between sites, of the spectators too, are taken to be faster than the step.", "known_errors": ["Against 15 barriers of small molecules on Ru, Rh, Ir and NiAl, derived from measurements (three are those of functionals that match molecular beams, one of them RPBE), the mean absolute error was 0.41 eV (46% of the mean size) in rev-vdW-DF2, 0.50 (55%) in r²SCAN+rVV10, 0.35 (39%) in optB88-vdW and 0.16 (18%) in RPBE. On average rev-vdW-DF2 put the 7 from the gas 0.56 eV (77%) too low, the 5 splittings on the surface 0.29 eV (31%) too low and the 3 recombinations 0.28 eV (22%) too high. In rev-vdW-DF2, 29 differences between them of over 0.2 eV (0.87 on average) were 58% off, and 86% had the right sign. So rev-vdW-DF2 missed our pass mark (0.2 eV and 25%, with differences under 50% off and 85% right in sign). RPBE met it. Trends between faces are barely tested. No measured case had a halogen, a precursor or a large ligand, or was on Mo or a silicide.", "In all 26 whole reactions that were checked against tabulated enthalpies (of metal halides, carbonyls and RuO₄), all four methods put the way from the gaseous precursor to the film too far uphill, by a mean 1.6 to 1.9 eV a molecule (47% to 57% of the mean size). Their spread doesn't show this error, and how it's shared among the steps is unknown.", "That check is of clean faces. Among spectators only two values were checked, water's binding among O on Ru and CO's barrier to burning among O on Rh (with 0.44 of a layer, against the measured 0.5), and the mean absolute error was 0.18 eV (20% of the mean size) in rev-vdW-DF2, 0.33 (37%) in r²SCAN+rVV10, 0.18 (21%) in optB88-vdW and 0.27 (30%) in RPBE. These are too few for a pass.", "A lower arrangement may exist. A fragment that is no step's reactant has seldom had such a start.", "Of 161 random states and tops on covered faces, a search twice as long from another seed found one lower by over 0.1 eV for 29 (18%), by 1.12 eV at most, and only a higher one for 25. It found one for 1 of the 2 that had none.", "In 14 random cases with no spin in the narrower cells, VASP's r²SCAN+rVV10 gave the saddles' heights over their two ends within 0.008 eV of this program's on average (1.0% of their mean size), and 0.04 eV at worst."], "outcome": "The top is a saddle that was converged on DFT's forces, with a negative curvature along its mode. DFT relaxations from its two sides gave the structures before and after it. Those could stop at 0.05 eV/Å, so either may be a shelf and no true minimum. The Ir–Cl distance is already 2.91 Å in the minimum before this saddle, as such a bond is stretched in the reactant too.", "top_above_the_reactants_eV": {"covered": {"rev-vdW-DF2": 0.26, "r²SCAN+rVV10": 0.29, "optB88-vdW": 0.23, "RPBE": 0.17, "range": "0.12 eV, 51% of their mean size (0.06 eV without RPBE)"}}, "top_above_the_free_molecule_eV": {"covered": {"rev-vdW-DF2": -2.82, "r²SCAN+rVV10": -3.41, "optB88-vdW": -2.64, "RPBE": -1.26, "range": "2.15 eV, 85% of their mean size (0.77 eV without RPBE)", "signs": "agree"}}, "entrance": "PET-MAD pressed the molecule through the layer onto the slab and lifted it off in several ways, and DFT relaxed only the highest point of the lowest one or two, with the height of its centre held and springs that keep its bonds from stretching far, which can raise it. A point whose layer then moved by over 0.8 Å is passed over, so the easiest way in may be lower. It lay 2.7 Å from the slab, and at -0.61 eV against the free molecule in rev-vdW-DF2. So no clear barrier over the gas was seen, but the potential may hide one further in. The layer moved by up to 0.4 Å in that relaxation, so a point further in may lie higher.", "rates": {"about": "By transition-state theory, at kT/h over the highest in free energy of the top and the two sides, with no tunnelling, diffusion or count of equivalent paths. Where two fragments meet, a constant is per site, and is to be multiplied by both coverages. The adsorbate's atoms vibrate harmonically on a rigid slab, with imaginary modes and those under 50 cm⁻¹ raised to that, which understates the entropy of what is loosely bound. They leave out the layer's own vibrations and the entropy of its arrangements. The products apart have no energy here, so no rise to them is counted.", "°C": [200, 300, 400], "forward": {"rev-vdW-DF2_zero_point_change_to_the_top_eV": -0.01, "rev-vdW-DF2_prefactor_over_the_top_at_300_°C_per_s": "4.2e+12", "log10_rate_constant_per_s": {"rev-vdW-DF2": [9.9, 10.4, 10.8], "r²SCAN+rVV10": [9.6, 10.1, 10.5], "optB88-vdW": [10.2, 10.7, 11.0], "RPBE": [10.9, 11.2, 11.5], "range": [1.3, 1.1, 1.0], "range_without_RPBE": [0.6, 0.6, 0.5]}}, "from_the_gas": {"about": "Of an ideal gas that is trapped at every collision, and then either leaves or takes this step, on 15 sites a nm². It assumes a free way to where the path begins, which may be a ready hole in the layer, so the real chance may be orders of magnitude lower.", "collisions_per_site_and_s_at_10_Pa": [4600.0, 4200.0, 3800.0], "log10_chance_per_collision_if_the_way_in_is_free": {"rev-vdW-DF2": [0.0, 0.0, 0.0], "r²SCAN+rVV10": [0.0, 0.0, 0.0], "optB88-vdW": [0.0, 0.0, 0.0], "RPBE": [0.0, 0.0, 0.0], "range": [0.0, 0.0, 0.0], "range_without_RPBE": [0.0, 0.0, 0.0]}}}, "in_rev-vdW-DF2": {"apart": {"IrCl(CO)3*": "Ir to 1 Al and 2 Ir; C to 1 Ir (×2); Cl to 1 Al and 1 Ir"}, "along_the_path": {"before": {"eV_against_the_top_on_the_structures_mesh": -0.26, "parting_Ir1–Cl8_Å": 2.91, "bonded": "Ir to 1 Al and 2 Ir; C to 1 Ir (×2); Cl to 1 Al and 1 Ir"}, "top": {"eV_against_the_top_on_the_structures_mesh": 0.0, "parting_Ir1–Cl8_Å": 3.87, "bonded": "Ir to 1 Al and 2 Ir; C to 1 Ir (×2); Cl to 1 Ir"}, "after": {"eV_against_the_top_on_the_structures_mesh": -0.27, "parting_Ir1–Cl8_Å": 4.88, "bonded": "Ir to 1 Al and 2 Ir; C to 1 Ir (×2); Cl to 2 Al and 1 Ir"}}, "at_the_top": {"bonds_to_the_slab_Å": {"Ir1–Al(s)": [2.53], "Ir1–Ir(s)": [2.75, 2.75], "C2–Ir(s)": [2.08], "C4–Ir(s)": [2.06], "Cl8–Ir(s)": [2.42]}, "own_bonds_Å": {"Ir1–C2": 1.99, "C2–O3": 1.19, "Ir1–C4": 2.0, "C4–O5": 1.19, "Ir1–C6": 1.88, "C6–O7": 1.15}, "bader_charge_e": -1.26, "bader_charges_e": {"Ir1": 0.0, "C2": 0.77, "O3": -1.09, "C4": 0.76, "O5": -1.09, "C6": 0.95, "O7": -1.08, "Cl8": -0.48}, "work_function_eV": {"the_layer_alone": 5.13, "with_it": 5.95}, "wavenumbers_cm-1": "50i 44 52 66 71 82 85 95 132 224 228 263 376 387 403 426 458 497 500 537 562 1760 1783 2018", "to_the_nearest_spectators_Å": ["O3–H(l) 2.67", "C4–H(l) 2.95", "Ir1–H(l) 3.06"], "structure_Å": "Ir1 0.00 0.00 2.00; C2 -1.78 -0.89 1.95; O3 -2.63 -1.17 2.73; C4 0.14 1.99 1.91; O5 0.01 2.88 2.69; C6 0.68 -0.43 3.70; O7 1.14 -0.71 4.71; Cl8 2.02 -3.29 2.19; Al(s) 1.15 -0.85 -0.10; Ir(s) 0.24 1.72 -0.13; Ir(s) -1.56 -0.82 -0.12; Ir(s) 2.00 -3.27 -0.23; H(l) -4.05 -2.74 1.10; H(l) 2.28 3.93 1.34; H(l) 2.92 -0.27 1.11"}}, "notes": ["On the clean face's lowest proposed path DFT found no saddle, as it only falls towards the products, so there is no top to compare."], "doubts": ["Some of these results are doubtful; see the notes after them."], "notes_on_the_results": {"doubts": ["IrCl(CO)3* is 0.32 eV higher in rev-vdW-DF2 in the lowest pose found with no bond past the usual limit.", "In rev-vdW-DF2 1 of 7 starts of IrCl(CO)3* didn't stay as they were. The lowest of those became Ir(CO)3* + Cl*, 0.04 eV above the given state, which may be short-lived.", "In rev-vdW-DF2 4 of 5 starts of IrCl(CO)3* on the clean face didn't stay as they were. The lowest of those became Ir(CO)3* + Cl*, 0.40 eV below the given state, which may be short-lived.", "On PET-MAD 47 of 112 starts of IrCl(CO)3* on the clean face broke up, so it may split as it lands. Its state is only the lowest that stayed whole."]}, "run_times": ["a search for a fragment's layers with the learned potential PET-MAD (88 atoms): 1,201 s on 16 vCPUs (AMD EPYC).", "anneals by molecular dynamics, and relaxations with a learned potential, and not DFT (72 atoms): 84 s on one shared H100.", "relaxations with a learned potential, and not DFT (72 atoms): 2 s on one shared H100.", "rev-vdW-DF2 relaxation of a slab in our DFT code, 4 runs (72 atoms): 42 to 88 s each on 16 vCPUs (AMD EPYC).", "rev-vdW-DF2 single point on a slab in our DFT code, with a search for lower electronic states, 4 runs (72 to 80 atoms): 23 to 556 s each on 16 vCPUs (AMD EPYC, Intel Xeon).", "a search for a fragment's poses with the learned potential PET-MAD (72 atoms): 858 s on 16 vCPUs (AMD EPYC).", "a search for a step's saddles with the learned potential PET-MAD, 2 runs (72 to 80 atoms): 663 to 1,171 s each on 16 vCPUs (AMD EPYC, Intel Xeon).", "a search for a fragment's poses among spectators with the learned potential PET-MAD (80 atoms): 679 s on 16 vCPUs (AMD EPYC).", "rev-vdW-DF2 search for a saddle and its ends in our DFT code, with the learned potential PET-MAD choosing the steps, 4 runs (80 atoms): 171 to 2,261 s each on 16 vCPUs (AMD EPYC, Intel Xeon).", "r²SCAN+rVV10 single point on a slab in our DFT code, with a search for lower electronic states, 2 runs (72 to 80 atoms): 123 to 227 s each on 16 vCPUs (AMD EPYC, Intel Xeon).", "optB88-vdW single point on a slab in our DFT code, with a search for lower electronic states, 2 runs (72 to 80 atoms): 41 to 42 s each on 16 vCPUs (AMD EPYC).", "RPBE single point on a slab in our DFT code, with a search for lower electronic states, 2 runs (72 to 80 atoms): 29 to 68 s each on 16 vCPUs (AMD EPYC, Intel Xeon).", "rev-vdW-DF2 force constants of an adsorbate by finite differences in our DFT code, 2 runs (80 atoms): 232 to 655 s each on 16 vCPUs (AMD EPYC, Intel Xeon)."]}